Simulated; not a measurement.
{"formula": "K2SnBr6", "space_group": "P4/mnc", "property": "Raman spectrum", "method": {"name": "harmonic modes at Γ, from force constants by displacements in r²SCAN+rVV10, and Born charges and Raman tensors by perturbation theory in r²SCAN, with Placzek's formula for a powder's areas at 532 nm and 300 K, off resonance", "program": "The DFT code, with our own scripts for the modes, their symmetries and their areas", "known_error": "In our tests on 40 insulators, half of 110 measured Raman lines were met within 1.4%, and nine in ten within 7%; the line of largest area was the one that is measured strongest in 8 of 10 crystals (whose spectra we took from memory), and no efficiency was set against a measured one."}, "notes": ["Strongest means of largest area. Widths aren't calculated, and a narrow line may stand taller.", "A mode whose frequency is imaginary or zero has no Raman strength.", "Only a few kinds of bond are examined in naming a mode's motion, so it may also stretch others.", "A negative frequency is an imaginary one.", "The values leave out spin–orbit coupling.", "The remaining notes are on the crystal's structure and ground state.", "The gap of a halide in r²SCAN+rVV10 is typically 25 to 35% too narrow, by our tests."], "caution": "Some of these results are doubtful; see the notes after them.", "structure": {"cell": {"a": 7.227, "c": 10.944}, "sites": [["K", "4d", 0, 0.5, 0.25], ["Sn", "2a", 0, 0, 0], ["Br", "4e", 0, 0, 0.2406], ["Br", "8h", 0.1988, 0.3016, 0]], "relaxed_in": "r²SCAN+rVV10", "starting_structure": "a calculated one from the Open Quantum Materials Database"}, "values": {"lines_allowed_by_symmetry": 14, "strongest_line_cm-1": 186, "strongest_line_percent_of_area": 67, "strongest_line_efficiency_1e-9_per_cm_per_sr": 1800, "total_efficiency_1e-9_per_cm_per_sr": 2600, "lines": [{"frequency_cm-1": -19, "symmetry": "Eg", "area_percent_of_strongest": null, "kinetic_energy_and_motion": "Br 77%, K 23%; turns SnBr₆ groups"}, {"frequency_cm-1": 41, "symmetry": "Eg", "area_percent_of_strongest": null, "kinetic_energy_and_motion": "Br 55%, K 45%"}, {"frequency_cm-1": 54, "symmetry": "A1g", "area_percent_of_strongest": 1, "kinetic_energy_and_motion": "Br 100%; turns SnBr₆ groups"}, {"frequency_cm-1": 57, "symmetry": "Eg", "area_percent_of_strongest": 1, "kinetic_energy_and_motion": "Br 62%, K 38%; turns SnBr₆ groups"}, {"frequency_cm-1": 78, "symmetry": "Eg", "area_percent_of_strongest": 3, "kinetic_energy_and_motion": "K 73%, Br 27%"}, {"frequency_cm-1": 82, "symmetry": "B1g", "area_percent_of_strongest": 4, "kinetic_energy_and_motion": "K 75%, Br 25%"}, {"frequency_cm-1": 98, "symmetry": "Eg", "area_percent_of_strongest": "<1", "kinetic_energy_and_motion": "Br 99%; bends SnBr₆ groups"}, {"frequency_cm-1": 107, "symmetry": "B2g", "area_percent_of_strongest": "<1", "kinetic_energy_and_motion": "Br 100%; bends SnBr₆ groups"}, {"frequency_cm-1": 111, "symmetry": "Eg", "area_percent_of_strongest": 16, "kinetic_energy_and_motion": "Br 79%, K 21%; bends SnBr₆ groups"}, {"frequency_cm-1": 113, "symmetry": "B1g", "area_percent_of_strongest": 17, "kinetic_energy_and_motion": "Br 75%, K 25%; bends SnBr₆ groups"}, {"frequency_cm-1": 145, "symmetry": "A1g", "area_percent_of_strongest": 5, "kinetic_energy_and_motion": "Br 100%; stretches Sn–Br antisymmetrically"}, {"frequency_cm-1": 147, "symmetry": "B1g", "area_percent_of_strongest": "<1", "kinetic_energy_and_motion": "Br 100%; stretches Sn–Br antisymmetrically"}, {"frequency_cm-1": 147, "symmetry": "B2g", "area_percent_of_strongest": 1, "kinetic_energy_and_motion": "Br 100%; stretches Sn–Br antisymmetrically"}, {"frequency_cm-1": 186, "symmetry": "A1g", "area_percent_of_strongest": 100, "kinetic_energy_and_motion": "Br 100%; stretches Sn–Br symmetrically"}], "optical_modes_by_where_symmetry_allows_them": {"Raman": "3A1g + 3B1g + 2B2g + 6Eg", "infrared": "3A2u + 9Eu", "neither Raman nor infrared": "3A1u + 4A2g + 2B1u + B2u"}, "mean_electronic_permittivity": 3.42}, "ground_state": {"method": "r²SCAN+rVV10", "program": "dft", "energy_above_hull_meV_per_atom": 0, "magnetic_order": "none"}, "notes_on_the_results": {"notes": ["Its lines under 50 cm⁻¹ aren't counted among the strongest, in the shares or in the efficiencies. They lie close to the laser's own line, and their areas go nearly as the inverse square of an unsure frequency. As calculated, and in percent of the strongest line above 50 cm⁻¹, the area is 2 at 41 cm⁻¹.", "In the vibration at 186 cm⁻¹, with the largest move of an atom taken as 0.1 Å, the first-order changes of length include +0.09 to +0.10 Å for Sn–Br (2.61 to 2.63 Å long).", "For the three strongest lines above 50 cm⁻¹, the sites with at least 15% of the kinetic energy are: Br2 (70%) and Br1 (30%) in the A1g line at 186 cm⁻¹; Br2 (75%) and K (25%) in the B1g line at 113 cm⁻¹; Br2 (49%), Br1 (30%) and K (21%) in the Eg line at 111 cm⁻¹. An element's sites are numbered in the structure's order.", "With a least direct gap of only 1.96 eV in r²SCAN+rVV10, the Raman strengths are rough, and in our test a gap of 1.2 eV gave ZnO the wrong strongest line. They grow fast as a gap narrows, so any error in the gap shows in them, and a laser of 2.33 eV that is near the real gap, or above it, gives other strengths, by resonance.", "The lowest frequency is too near zero to tell whether the crystal would distort, since for such a vibration a real one under 20 cm⁻¹ can't be told from an imaginary one.", "Its harmonic spectrum, by frozen waves, has a mode of 19i cm⁻¹ at Γ, so the crystal may distort at 0 K, and all of this is for the undistorted structure."]}, "run_times": {"this_property": ["r²SCAN+rVV10 finite-difference Γ-point phonons with their ground state (18 atoms, 36 k-points): 82 s on 16 vCPUs (AMD EPYC).", "r²SCAN DFPT permittivity and Born charges with their ground state (18 atoms, 36 k-points, further k-points of its own for the field's response): 26 s on 16 vCPUs (AMD EPYC).", "r²SCAN DFPT Raman tensors and χ⁽²⁾ with their ground state (18 atoms, 48 k-points, further k-points of its own for the field's response): 2.6 min on 16 vCPUs (Intel Xeon).", "Together these used 71 vCPU-minutes."]}}